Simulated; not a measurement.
{"formula": "K3SnSe3", "space_group": "P2_1/c", "property": "effective masses", "method": {"name": "r²SCAN+rVV10 without spin–orbit coupling or phonons, as the bare bands' conductivity masses, averaged over each edge's carriers at 300 K", "program": "The DFT code and BoltzTraP2 26.3.1", "known_error": "In our tests against HSE06 with spin–orbit coupling, r²SCAN's mean masses were 8% off for the electrons of 12 semiconductors and 13% off for the holes of nine, which were mostly too light."}, "notes": ["A carrier's mass is the harmonic mean over directions.", "The distance to the next band is the least at one k-point, among the states within 0.1 eV of the edge.", "Spin–orbit coupling on its heavy atoms can change the masses markedly.", "Coordinates of k are in the reciprocal axes of the conventional cell.", "The remaining notes are on the crystal's structure and ground state.", "The gap in r²SCAN+rVV10 is typically 20 to 30% too narrow, by our tests."], "caution": "The crystal's structure or ground state is in some doubt; see the notes after the results.", "values": {"electron_mass_mₑ": 1.3, "electron_masses_by_direction_mₑ": {"at 9° from the normal to the bc plane": 0.91, "along b": 1.1, "at 9° from c": 3.7}, "electron_density_of_states_mass_mₑ": 1.9, "effective_density_of_conduction_states_at_300_K_per_cm3": 6.3e+19, "conduction_bottom_at": "near k = (0.36, 0, 0.22)", "distance_to_the_next_conduction_band_eV": 0.13, "hole_mass_mₑ": 1.1, "hole_masses_by_direction_mₑ": {"at 9° from the normal to the bc plane": 0.6, "along b": 1.2, "at 9° from c": 4.5}, "hole_density_of_states_mass_mₑ": 1.7, "effective_density_of_valence_states_at_300_K_per_cm3": 5.5e+19, "valence_top_at": "zone-boundary point k = (0.5, 0, 0)", "distance_to_the_next_valence_band_eV": 0.14}, "structure": {"cell": {"a": 9.016, "b": 12.736, "c": 8.868, "beta": 115.48}, "sites": [["K", "4e", -0.0001, 0.1632, 0.0144], ["K", "4e", 0.2267, 0.5692, 0.2112], ["K", "4e", 0.4376, 0.2112, 0.8138], ["Sn", "4e", 0.3402, 0.5078, 0.8705], ["Se", "4e", 0.1699, 0.1296, 0.4312], ["Se", "4e", 0.2426, 0.6928, 0.8781], ["Se", "4e", 0.3457, 0.0301, 0.0933]], "relaxed_in": "r²SCAN+rVV10", "starting_structure": "a calculated one from the Materials Project"}, "ground_state": {"method": "r²SCAN+rVV10", "program": "dft", "energy_above_hull_meV_per_atom": 0, "magnetic_order": "none"}, "notes_on_the_results": {"notes": ["The remaining notes are on the crystal's structure and ground state.", "Learned potentials relaxed some other structures of this formula and put them higher, and DFT didn't calculate them, so one may still be lower."]}, "run_times": {"this_property": ["r²SCAN+rVV10 single point with band energies, 7 runs (28 atoms, 12 k-points): from 12 s (bands at 1 k-point) to 2.5 min (bands at 257 k-points) on 16 vCPUs (AMD EPYC), summing to 9.9 min.", "BoltzTraP2, band interpolation and Boltzmann transport (28 atoms, 4 bands, 524 irreducible k-points): 8 s on 4 vCPUs (AMD EPYC).", "Together these used 2.7 vCPU-hours."]}}